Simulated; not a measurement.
{"formula": "HfGe2", "space_group": "Cmcm", "property": "Bader charges", "method": {"name": "r²SCAN, with Bader's analysis of the density", "program": "our DFT code", "known_error": "In our tests on over 100 crystals, our DFT code's and VASP's mean charges of an element differed by 0.01 e in the median, and by about 0.3 e at most, in perchlorates, where our DFT code's match a calculation with all the electrons."}, "notes": ["Sites are numbered by element in the order of the structure's list, and are given only where an element's atoms differ by 0.05 e or more.", "A Bader charge is not an oxidation state: in a salt it's usually smaller, and in an alloy it also counts how the atoms share the space.", "Our own script averages the atoms' charges, and gives any maximum of the density on a bond between two like atoms of a non-metal or metalloid to those atoms.", "Electrons between the atoms, as in an electride, count as an atom's unless the density has a maximum there.", "The values leave out spin–orbit coupling."], "structure": {"cell": {"a": 3.788, "b": 15.047, "c": 3.746}, "sites": [["Hf", "4c", 0, 0.1065, 0.25], ["Ge", "4c", 0, 0.4409, 0.25], ["Ge", "4c", 0, 0.7498, 0.25]], "relaxed_in": "r²SCAN", "starting_structure": "a measured one from the Crystallography Open Database"}, "values": {"mean_charges_e": {"Hf": 1.52, "Ge": -0.76}, "charges_of_unlike_sites_e": {"Ge1": -0.93, "Ge2": -0.58}, "mean_basin_volumes_Å3": {"Hf": 14.2, "Ge": 19.6}}, "ground_state": {"method": "r²SCAN", "program": "our DFT code", "energy_above_hull_meV_per_atom": 0, "magnetic_order": "none"}, "run_times": {"this_property": ["Our DFT code, r²SCAN single point with Bader charges (6 atoms, 800 k-points): 23 s on 4 vCPUs (AMD EPYC)."]}}